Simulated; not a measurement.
{"formula": "Ta2MnCoIr2Zn2", "space_group": "P-4m2", "property": "electric field gradients and quadrupole couplings", "method": {"name": "r²SCAN", "program": "dft", "known_error": "These runs use the DFT code's usual PAW data, as the ground state did."}, "notes": ["The gradients are for atoms at rest. Vzz is the tensor's principal value of largest size. A coupling is the size of eQVzz/h, for the isotope's tabulated quadrupole moment Q (Stone, IAEA, INDC(NDS)-0833, 2021). A site's number counts its element's sites in the structure's order.", "Spin–orbit coupling is left out, which can move the gradients at and beside Ta and Ir. In our tests it moved some heavy elements' by next to nothing, and Bi's in Bi₂Se₃ by over half.", "The gradients are those of the magnetic state, whose order, uneven filling of the orbitals or slight distortion can give a site a gradient or an asymmetry that the structure's symmetry forbids. Where it makes a site's atoms differ, the largest is given. An NQR line leaves out the hyperfine field of that order, which would split it.", "The remaining notes are on the crystal's structure and ground state.", "r²SCAN puts the magnetic metals Cr, Fe and Co too low in energy beside many of their compounds, so one that has been made can seem unstable, most of all where that element is among its competing phases.", "r²SCAN can give a metal moments that are too large, or that the real one lacks, and can choose the wrong order."], "caution": "Some of these results are doubtful; see the notes after them.", "structure": {"cell": {"a": 4.326, "c": 6.177}, "sites": [["Ta", "2g", 0, 0.5, 0.2577], ["Mn", "1a", 0, 0, 0], ["Co", "1c", 0.5, 0.5, 0.5], ["Ir", "1b", 0.5, 0.5, 0], ["Ir", "1d", 0, 0, 0.5], ["Zn", "2g", 0, 0.5, 0.7458]], "relaxed_in": "r²SCAN", "starting_structure": "a calculated one from the Open Quantum Materials Database"}, "values": {"sites": {"Ta": {"Vzz_1e21_V_per_m2": -3.67, "asymmetry": 0.67, "isotope": "181Ta", "quadrupole_coupling_size_MHz": 282, "highest_NQR_line_MHz": 57.4}, "Mn": {"Vzz_1e21_V_per_m2": 0.74, "asymmetry": 0.0, "isotope": "55Mn", "quadrupole_coupling_size_MHz": 5.88, "highest_NQR_line_MHz": 1.77}, "Co": {"Vzz_1e21_V_per_m2": -0.8, "asymmetry": 0.0, "isotope": "59Co", "quadrupole_coupling_size_MHz": 8.17, "highest_NQR_line_MHz": 1.75}, "Ir1": {"Vzz_1e21_V_per_m2": -1.96, "asymmetry": 0.0, "Vzz_axis": "along c", "isotope": "191Ir", "quadrupole_coupling_size_MHz": 38.6, "highest_NQR_line_MHz": 19.3}, "Ir2": {"Vzz_1e21_V_per_m2": 3.1, "asymmetry": 0.0, "Vzz_axis": "along c", "isotope": "191Ir", "quadrupole_coupling_size_MHz": 61.2, "highest_NQR_line_MHz": 30.6}, "Zn": {"Vzz_1e21_V_per_m2": 0.19, "asymmetry": 0.58, "isotope": "67Zn", "quadrupole_coupling_size_MHz": 0.566, "highest_NQR_line_MHz": 0.16}}}, "ground_state": {"method": "r²SCAN", "program": "dft", "energy_above_hull_meV_per_atom": 27, "magnetic_order": "ferrimagnetic"}, "notes_on_the_results": {"notes": ["At Ir1, a coarser mesh of k-points changes the gradient by 6%.", "By Löwdin's projections in the DFT code, Ir1's d orbitals hold 8.10 electrons, and dxy + dx²−y² − (dxz + dyz)/2 − dz² is +0.01, with z along the axis of Vzz; Ir2's d orbitals hold 8.06 electrons, and dxy + dx²−y² − (dxz + dyz)/2 − dz² is 0.00, with z along the axis of Vzz. These counts move charge from anions to cations, so they compare only between sites with like neighbours, and to about 0.03 electron. A positive imbalance makes Vzz more positive, but uneven p orbitals, which aren't counted, often outweigh it.", "The gradient at Ir1 and Ir2 is less sure than the known error says.", "At Ta, Mn, Co and Zn, a coarser mesh of k-points may change the gradient by up to a quarter, or by 0.04 × 10²¹ V/m² where it is small."]}, "run_times": {"this_property": ["r²SCAN single point with electric field gradients (8 atoms, 3,528 k-points, spin-polarised): 70 s on 16 vCPUs (Intel Xeon).", "r²SCAN single point with electric field gradients on a coarser k-mesh as a check (8 atoms, 1,694 k-points, spin-polarised): 5.3 min on 4 vCPUs (Intel Xeon).", "r²SCAN single point (8 atoms, 768 k-points, spin-polarised): 1.9 min on 4 vCPUs (AMD EPYC).", "Together these used 47 vCPU-minutes."]}}